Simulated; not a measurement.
{"formula": "La6Co2Sn", "space_group": "C2/m", "property": "magnetic ground state among collinear orders", "method": {"name": "r²SCAN", "program": "dft", "known_error": "On metals of V to Ni other than oxides and halides in our tests, it told rightly whether a magnet has a net moment or is an antiferromagnet in 82 of 96, made strong magnets' net moments 14% too large on average, and gave moments to 13 of 22 that have no magnetic order. Its competing phases and elements may have used any of our builds. Put on one zero, their energies agreed within 0.13 meV per atom in nine of ten, but about one magnetic run in fifty ended in another state."}, "notes": ["The values leave out spin–orbit coupling.", "r²SCAN puts the magnetic metals Cr, Fe and Co too low in energy beside many of their compounds, so one that has been made can seem unstable, most of all where that element is among its competing phases."], "caution": "Some of these results are doubtful; see the notes after them.", "structure": {"cell": {"a": 9.958, "b": 5.604, "c": 9.419, "beta": 96.95}, "sites": [["La", "4i", 0.0411, 0, 0.3533], ["La", "4i", 0.3166, 0, 0.8703], ["La", "4i", 0.3634, 0, 0.3674], ["Co", "4i", 0.2872, 0, 0.6311], ["Sn", "2a", 0, 0, 0]], "relaxed_in": "r²SCAN", "starting_structure": "a calculated one from the Alexandria database"}, "values": {"magnetic_order": "none", "kind_of_order_is_decided_in_this_method": true, "net_moment_μB_per_formula_unit": 0.0}, "ground_state": {"method": "r²SCAN", "program": "dft", "energy_above_hull_meV_per_atom": 79}, "notes_on_the_results": {"notes": ["Another structure of this formula, one built by analogy with a form of Tb₆Co₂Sn, in space group Immm, lies 25 meV per atom below the crystal.", "No lower state came from starting with parallel or opposed spins."]}}